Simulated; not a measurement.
{"formula": "Zr5FeAu2", "space_group": "Pbam", "property": "a calculation that gave no result", "of": {"calculation": "magnetocrystalline anisotropy", "settings": {"functional": "r2SCAN", "self-consistent": false}}, "method": {"name": "magnetocrystalline anisotropy, for the crystal as relaxed in r²SCAN", "program": "dft"}, "notes": ["The remaining notes are on the crystal's structure and ground state.", "r²SCAN puts the magnetic metals Cr, Fe and Co too low in energy beside many of their compounds, so one that has been made can seem unstable, most of all where that element is among its competing phases."], "caution": "The crystal's structure or ground state is in some doubt; see the notes after the results.", "structure": {"cell": {"a": 7.299, "b": 10.41, "c": 4.3}, "sites": [["Zr", "2a", 0, 0, 0], ["Zr", "4g", 0.1416, 0.2993, 0], ["Zr", "4h", 0.1795, 0.5792, 0.5], ["Fe", "2c", 0, 0.5, 0], ["Au", "4h", 0.0679, 0.8362, 0.5]], "relaxed_in": "r²SCAN", "starting_structure": "a calculated one from the Alexandria database"}, "ground_state": {"method": "r²SCAN", "program": "dft", "energy_above_hull_meV_per_atom": 77, "magnetic_order": "antiferromagnetic", "kind_of_order_is_decided_in_this_method": false}, "notes_on_the_results": {"notes": ["The anisotropy is not settled, since the spins' response to spin–orbit coupling comes out unstable. An unstable response may be the method's fault, or the calculated collinear order may be no minimum.", "The remaining notes are on the crystal's structure and ground state.", "The magnetic order is undecided, since the lowest states are too close to rank with confidence. DFT often gives a metal weak moments that the real one lacks, so this one's may not be real."]}, "run_times": {"this_calculation": ["r²SCAN single point with force-theorem magnetic anisotropy, stopped by an error, 3 runs (16 atoms, 162 k-points, spin-polarised): 13 to 20 min each on 16 vCPUs (Intel Xeon), summing to 51 min."]}}